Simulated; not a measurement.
{"formula": "Cr(NH3)4ICl2", "space_group": "C2/m", "property": "electric field gradients and quadrupole couplings", "method": {"name": "r²SCAN+U+rVV10 (U = 1 eV on Cr)", "program": "dft", "known_error": "In our tests on 74 crystals, none a known magnet or with a U, 83 quadrupole couplings lay typically 10% from the measured ones, but small ones can be far off, and in four salts with nearly degenerate d orbitals Fe's Mössbauer splittings were mostly 1.6 to 3 times too large."}, "notes": ["The gradients are for atoms at rest. Vzz is the tensor's principal value of largest size. A coupling is the size of eQVzz/h, for the isotope's tabulated quadrupole moment Q (Stone, IAEA, INDC(NDS)-0833, 2021). A site's number counts its element's sites in the structure's order.", "Spin–orbit coupling is left out, which can move the gradients at and beside I. In our tests it moved some heavy elements' by next to nothing, and Bi's in Bi₂Se₃ by over half.", "The gradients are those of the magnetic state, whose order, uneven filling of the orbitals or slight distortion can give a site a gradient or an asymmetry that the structure's symmetry forbids. Where it makes a site's atoms differ, the largest is given. An NQR line leaves out the hyperfine field of that order, which would split it.", "Our tests had no ²H, and no ¹⁴N in a molecule. Where water or a CH₃, NH₃ or NH₄ group turns, a measured coupling is an average, and can be far smaller.", "The remaining notes are on the crystal's structure and ground state.", "In our tests on oxides, the gap in r²SCAN with a U missed measured ones by 0.5 eV on average, and was about as often too wide as too narrow.", "With spin–orbit coupling a gap in r²SCAN+U+rVV10 is usually too narrow, so it needn't be nearer the real one than the gap without.", "r²SCAN+U+rVV10 can choose the wrong magnetic order, or give one to a crystal that really has none."], "caution": "The crystal's structure or ground state is in some doubt; see the notes after the results.", "values": {"sites": {"Cr": {"Vzz_1e21_V_per_m2": 4.47, "asymmetry": 0.02, "isotope": "53Cr", "quadrupole_coupling_size_MHz": 16.2, "highest_NQR_line_MHz": 8.1}, "N": {"Vzz_1e21_V_per_m2": -4.78, "asymmetry": 0.08, "isotope": "14N", "quadrupole_coupling_size_MHz": 2.36, "highest_NQR_line_MHz": 1.82}, "H1": {"Vzz_1e21_V_per_m2": 3.41, "asymmetry": 0.06, "isotope": "2H", "quadrupole_coupling_size_MHz": 0.235, "highest_NQR_line_MHz": 0.18}, "H2": {"Vzz_1e21_V_per_m2": 3.43, "asymmetry": 0.06, "isotope": "2H", "quadrupole_coupling_size_MHz": 0.237, "highest_NQR_line_MHz": 0.182}, "H3": {"Vzz_1e21_V_per_m2": 3.27, "asymmetry": 0.05, "isotope": "2H", "quadrupole_coupling_size_MHz": 0.226, "highest_NQR_line_MHz": 0.172}, "I": {"Vzz_1e21_V_per_m2": -9.3, "asymmetry": 0.31, "isotope": "127I", "quadrupole_coupling_size_MHz": 155, "highest_NQR_line_MHz": 45.6}, "Cl": {"Vzz_1e21_V_per_m2": 10.5, "asymmetry": 0.12, "Vzz_axis": "towards a neighbouring Cr", "isotope": "35Cl", "quadrupole_coupling_size_MHz": 20.8, "highest_NQR_line_MHz": 10.4}}}, "structure": {"cell": {"a": 9.803, "b": 8.453, "c": 5.906, "beta": 109.32}, "sites": [["Cr", "2a", 0, 0, 0], ["N", "8j", 0.1281, 0.1725, 0.2208], ["H", "8j", 0.0903, 0.203, 0.3561], ["H", "8j", 0.1369, 0.2751, 0.1359], ["H", "8j", 0.2319, 0.133, 0.2983], ["I", "2d", 0, 0.5, 0.5], ["Cl", "4i", 0.1604, 0, 0.7813]], "relaxed_in": "r²SCAN+U+rVV10 (U = 1 eV on Cr)", "starting_structure": "a calculated one from the Materials Project"}, "ground_state": {"method": "r²SCAN+U+rVV10", "program": "dft", "energy_above_hull_meV_per_atom": 0, "magnetic_order": "antiferromagnetic", "kind_of_order_is_decided_in_this_method": false}, "notes_on_the_results": {"notes": ["By Löwdin's projections, Cl's p orbital along the axis of Vzz holds 1.74 electrons, and the two across it 1.93 each on average. These counts move charge from anions to cations, so they compare only between sites with like neighbours, and to about 0.03 electron. In our tests an imbalance of under 0.2 electron followed the gradient poorly.", "The remaining notes are on the crystal's structure and ground state.", "The magnetic order is undecided, since the lowest states are too close to rank with confidence.", "The gap depends on the order: in r²SCAN+U+rVV10 and on the same k-points, another state, with a net moment of 3.0 μB per formula unit, has a gap that is 0.11 eV narrower."]}, "run_times": {"this_property": ["r²SCAN+U+rVV10 single point with electric field gradients (40 atoms, 98 k-points, spin-polarised): 30 s on 16 vCPUs (AMD EPYC).", "r²SCAN+U+rVV10 single point (40 atoms, 98 k-points, spin-polarised): 37 s on 16 vCPUs (AMD EPYC).", "Together these used 18 vCPU-minutes."]}}